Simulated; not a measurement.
{"formula": "La5Co2Pt", "space_group": "I4/mcm", "property": "a calculation that gave no result", "of": {"calculation": "a calculation of field gradients", "settings": {"element": "Pt", "spin_orbit": false}}, "method": {"name": "a calculation of field gradients, for the crystal as relaxed in r²SCAN", "program": "dft"}, "notes": ["The remaining notes are on the crystal's structure and ground state.", "r²SCAN puts the magnetic metals Cr, Fe and Co too low in energy beside many of their compounds, so one that has been made can seem unstable, most of all where that element is among its competing phases."], "caution": "The crystal's structure or ground state is in some doubt; see the notes after the results.", "structure": {"cell": {"a": 7.558, "c": 14.245}, "sites": [["La", "4c", 0, 0, 0], ["La", "16l", 0.168, 0.668, 0.1362], ["Co", "8h", 0.3688, 0.8688, 0], ["Pt", "4a", 0, 0, 0.25]], "relaxed_in": "r²SCAN", "starting_structure": "a calculated one from the Alexandria database"}, "ground_state": {"method": "r²SCAN", "program": "dft", "energy_above_hull_meV_per_atom": 108, "magnetic_order": "antiferromagnetic"}, "notes_on_the_results": {"notes": ["The electrons settled in another state when they were calculated again.", "The remaining notes are on the crystal's structure and ground state.", "DFT often gives a metal weak moments that the real one lacks, so this one's may not be real."]}, "run_times": {"this_calculation": ["r²SCAN single point with electric field gradients, 3 runs (32 atoms, spin-polarised, 800 eV cutoff): from 7.4 min (64 k-points) to 16 min (128 k-points) on 16 vCPUs (AMD EPYC), summing to 32 min."]}}